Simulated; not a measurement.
{"formula": "TaMnFe4", "space_group": "F-43m", "property": "electric field gradients and quadrupole couplings", "method": {"name": "r²SCAN", "program": "dft", "known_error": "In our tests on 74 crystals, none a known magnet or with a U, 83 quadrupole couplings lay typically 10% from the measured ones, but small ones can be far off, and in four salts with nearly degenerate d orbitals Fe's Mössbauer splittings were mostly 1.6 to 3 times too large."}, "notes": ["The gradients are for atoms at rest. Vzz is the tensor's principal value of largest size.", "Spin–orbit coupling is left out, which can move the gradients at and beside Ta. In our tests it moved some heavy elements' by next to nothing, and Bi's in Bi₂Se₃ by over half.", "The gradients are those of the magnetic state, whose order, uneven filling of the orbitals or slight distortion can give a site a gradient or an asymmetry that the structure's symmetry forbids. Where it makes a site's atoms differ, the largest is given.", "The remaining notes are on the crystal's structure and ground state.", "The magnetic orders were compared without spin–orbit coupling, which is strong on Ta, and can change which is lowest.", "r²SCAN can give a metal moments that are too large, or that the real one lacks, and can choose the wrong order."], "values": {"sites": {"Ta": {"Vzz_1e21_V_per_m2": 0.0}, "Mn": {"Vzz_1e21_V_per_m2": 0.0}, "Fe": {"Vzz_1e21_V_per_m2": -5.99, "asymmetry": 0.0, "Vzz_axis": "along ⟨111⟩"}}}, "structure": {"cell": {"a": 6.78}, "sites": [["Ta", "4a", 0, 0, 0], ["Mn", "4c", 0.25, 0.25, 0.25], ["Fe", "16e", 0.6244, 0.6244, 0.6244]], "relaxed_in": "r²SCAN", "starting_structure": "a calculated one from the Alexandria database"}, "ground_state": {"method": "r²SCAN", "program": "dft", "energy_above_hull_meV_per_atom": 0, "magnetic_order": "ferrimagnetic"}, "notes_on_the_results": {"notes": ["Among the atoms of Fe, Vzz lies along 4 different directions.", "By Löwdin's projections, Fe's d orbitals hold 6.80 electrons, and dxy + dx²−y² − (dxz + dyz)/2 − dz² is −0.12, with z along the axis of Vzz. These counts move charge from anions to cations, so they compare only between sites with like neighbours, and to about 0.03 electron. A positive imbalance makes Vzz more positive, but uneven p orbitals, which aren't counted, often outweigh it."]}, "run_times": {"this_property": ["r²SCAN single point with electric field gradients (6 atoms, 17×17×17 k-mesh, spin-polarised): 29 s on 16 vCPUs (AMD EPYC).", "r²SCAN single point with electric field gradients (6 atoms, 13×13×13 k-mesh, spin-polarised): 59 s on 4 vCPUs (AMD EPYC).", "r²SCAN single point (6 atoms, 11×11×11 k-mesh, spin-polarised): 38 s on 4 vCPUs (AMD EPYC).", "Together these used 14 vCPU-minutes."]}}